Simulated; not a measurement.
{"material": "Fm-3m Co₂FeAl(110) on Pm-3m TiRe(110)", "family": "joints between two conductors", "design": {"substrate": "TiRe", "film": "Co2FeAl", "fit": 1}, "method": "One abrupt interface between two stoichiometric slabs in vacuum, at 0 K, with the film strained to the substrate. Indices are on the axes of each space group's standard setting. Each crystal was relaxed beforehand in r²SCAN+rVV10 in VASP. The learned potential PET-MAD ranked its faces and endings, and with D3 chose the arrangement, and but for magnetic metals and some other magnets set the film's thinning and inner displacements and each slab's far face, which DFT holds as they are. r²SCAN+rVV10 in our DFT code (PAW, 480 eV, dipole correction) relaxed up to 6 Å on each side of the interface, and the same atoms of each slab alone, for up to three pairs of endings. The values are those of the pair with the highest work of separation less the cost of its two cuts, which is the potential's less what the bare slabs gain in DFT.", "check_against_measurements": {"summary": "The works were compared with published values for 30 pairs. The 6 pairs of solid elements, whose values rest on estimated surface energies, were 0.27 J/m² off (root mean square), but the 24 of a metal on a carbide, nitride or boride, mostly measured as liquid drops and then raised by 28% (the median by which the solid metals' calculated surface energies exceed their liquids' measured surface tensions), were 1.3 J/m² too high on average, and their differences hardly beat predicting none (1.15 against 1.26 J/m²). The work functions of 41 faces, nearly all of elements, were 0.31 eV off, and 0.11 eV too low on average. Works between other compounds, and the distance, are unchecked. About a fifth of the library was added after this comparison: most of its magnets, ordered alloys and semimetals, every crystal of over 24 atoms, and those with Pr, Nd or a noble gas.", "properties": {"work of separation": {"bar": "missed, with an error in a change of 1.18 J/m², against a bar of 0.45 and 1.44 for predicting no change", "least_change_taken_as_resolved": "1.45 J/m²"}, "contact potential": {"bar": "missed, with an error in a change of 0.41 eV, against a bar of 0.30 and 0.82 for predicting no change", "least_change_taken_as_resolved": "0.45 eV"}}}, "warnings": ["Nothing tests how far the two crystals would react in time, or whether this interface could be grown. Other faces, endings or oxygen contents can give very different values."], "substrate": {"formula": "TiRe", "space_group": "Pm-3m", "lattice_lengths_A": [3.097, 3.097, 3.097], "face": "(110)", "cells_in_the_ending": 1, "outer_planes_before_relaxing": "TiRe, TiRe at 2.2 Å", "on_the_relaxed_bare_face": "each element's outermost atom lies at a depth of 0.0 Å for Re and 0.0 Å for Ti", "bare_work_function_eV": 4.78}, "film": {"formula": "Co2FeAl", "space_group": "Fm-3m", "lattice_lengths_A": [5.644, 5.644, 5.644], "face": "(110)", "cells_in_the_ending": 1, "outer_planes_before_relaxing": "Co₂FeAl, Co₂FeAl at 2.0 Å", "on_the_relaxed_bare_face": "each element's outermost atom lies at a depth of 0.0 Å for Al, 0.2 Å for Fe and 0.2 Å for Co", "note": "The lattice lengths are the unstrained crystal's, and the bare levels the strained film's.", "bare_work_function_eV": 4.9}, "fit": "2 cells of Co₂FeAl(110) on 3 of TiRe(110), with [001] along [1-11], in 40.7 Å² and 84 atoms; the film is strained by −5.0% and −5.0% in the plane and +5.5% along its normal", "values": {"work_of_separation_J_per_m2": 4.99, "shortest_distance_across_A": 2.5, "contact_potential_eV": 0.13}, "standard_errors": {}, "definitions": {"work_of_separation_J_per_m2": "The energy to part the interface into two relaxed slabs, with the film still strained.", "shortest_distance_across_A": "The shortest distance between an atom of the substrate and one of the film.", "contact_potential_eV": "The film's work function less the substrate's, on the bare faces that join."}, "search": ["the learned potential PET-MAD, with D3's dispersion, relaxed 32 placings, and has a work of separation of 5.47 J/m² for this one", "TiRe ends, before relaxing and in one cell of its face, in TiRe, TiRe at 2.2 Å", "Co₂FeAl ends, before relaxing and in one cell of its face, in Co₂FeAl, Co₂FeAl at 2.0 Å", "the potential has no spin, and was given Ni in place of Co and Cr in place of Fe", "in the search, ferromagnetic Co₂FeAl kept its bulk's structure throughout"], "other_endings": [], "bonding": "shortest distance across 2.50 Å (Fe–Re, the film's atom first); contacts within 1.17 times their covalent radii and 0.7 Å of both atoms' shortest: Fe–Re 4.9 per nm² at 2.50–2.51 Å, Co–Re 9.8 per nm² at 2.53–2.60 Å, Co–Ti 9.8 per nm² at 2.59–2.66 Å, Al–Ti 4.9 per nm² at 2.66 Å, Al–Re 9.8 per nm² at 2.83–2.94 Å, Fe–Ti 9.8 per nm² at 2.91–3.00 Å", "structure": {"cell_A": [[3.097, 4.38, 0.0], [-6.194, 4.38, 0.0], [0.0, 0.0, 38.4]], "symbols": "Ti Re Ti Re Ti Re Ti Re Ti Re Ti Re Ti Re Ti Re Ti Re Ti Re Ti Re Ti Re Ti Re Ti Re Ti Re Ti Re Ti Re Ti Re Co Co Fe Al Co Co Fe Al Co Co Fe Al Co Co Fe Al Co Co Fe Al Co Co Fe Al Co Co Fe Al Co Co Fe Al Co Co Fe Al Co Co Fe Al Co Co Fe Al Co Co Fe Al", "substrate_atoms": 36, "positions_from_the_learned_potential_A": [[-3.1, 6.57, 7.37], [-1.55, 4.37, 7.45], [-3.09, 4.38, 9.56], [-1.55, 6.57, 9.5], [-3.1, 6.57, 11.71], [-1.55, 4.38, 11.72], [-3.1, 4.38, 13.9], [-1.54, 6.57, 13.89], [-3.09, 6.57, 16.05], [-1.54, 4.39, 16.1], [-3.07, 4.47, 18.17], [-1.45, 6.54, 18.37], [0.0, 2.19, 7.37], [-4.64, 4.37, 7.45], [-3.09, 8.76, 9.56], [-4.64, 6.57, 9.5], [-0.0, 2.19, 11.71], [-4.64, 4.38, 11.72], [-6.19, 4.38, 13.9], [1.55, 2.19, 13.89], [-0.01, 2.19, 16.06], [-4.64, 4.38, 16.12], [-3.11, 8.68, 18.17], [1.47, 2.23, 18.36], [0.0, 6.57, 7.37], [1.55, 4.37, 7.45], [0.0, 4.38, 9.56], [-1.55, 2.19, 9.5], [-0.0, 6.57, 11.71], [1.55, 4.38, 11.72], [0.0, 4.38, 13.9], [-1.55, 2.19, 13.9], [-3.07, 2.19, 16.06], [1.54, 4.36, 16.1], [0.01, 4.38, 18.23], [-1.55, 2.19, 18.31], [0.76, 2.2, 31.03], [2.3, 4.39, 31.03], [-1.57, 2.2, 31.03], [-0.02, 4.39, 31.03], [0.76, 5.48, 28.93], [-0.79, 3.29, 28.93], [1.53, 3.29, 28.93], [-0.02, 1.1, 28.93], [0.76, 2.2, 26.82], [2.3, 4.39, 26.82], [-1.57, 2.2, 26.82], [-0.02, 4.39, 26.82], [0.76, 5.48, 24.72], [-0.79, 3.29, 24.72], [1.53, 3.29, 24.72], [-0.02, 1.1, 24.72], [0.76, 2.2, 22.62], [2.3, 4.39, 22.62], [-1.57, 2.2, 22.62], [-0.02, 4.39, 22.62], [0.76, 5.48, 20.51], [-0.79, 3.29, 20.51], [1.53, 3.29, 20.51], [-0.02, 1.1, 20.51], [-2.34, 4.39, 31.03], [-0.79, 6.58, 31.03], [-4.66, 4.39, 31.03], [-3.11, 6.58, 31.03], [-2.34, 7.67, 28.93], [-3.89, 5.48, 28.93], [-1.57, 5.48, 28.93], [-3.11, 3.29, 28.93], [-2.34, 4.39, 26.82], [-0.79, 6.58, 26.82], [-4.66, 4.39, 26.82], [-3.11, 6.58, 26.82], [-2.34, 7.67, 24.72], [-3.89, 5.48, 24.72], [-1.57, 5.48, 24.72], [-3.11, 3.29, 24.72], [-2.34, 4.39, 22.62], [-0.79, 6.58, 22.62], [-4.66, 4.39, 22.62], [-3.11, 6.58, 22.62], [-2.34, 7.67, 20.51], [-3.89, 5.48, 20.51], [-1.57, 5.48, 20.51], [-3.11, 3.29, 20.51]], "relaxed_positions_A": [[-3.1, 6.57, 7.37], [-1.55, 4.37, 7.45], [-3.09, 4.38, 9.56], [-1.55, 6.57, 9.5], [-3.1, 6.57, 11.71], [-1.55, 4.38, 11.72], [-3.1, 4.38, 13.91], [-1.55, 6.57, 13.9], [-3.09, 6.57, 16.08], [-1.54, 4.39, 16.12], [-3.06, 4.47, 18.24], [-1.42, 6.6, 18.36], [0.0, 2.19, 7.37], [-4.64, 4.37, 7.45], [-3.09, 8.76, 9.56], [-4.64, 6.57, 9.5], [-0.0, 2.19, 11.71], [-4.64, 4.38, 11.72], [-6.19, 4.38, 13.9], [1.55, 2.19, 13.9], [-0.0, 2.18, 16.07], [-4.64, 4.38, 16.12], [-3.13, 8.68, 18.24], [1.43, 2.17, 18.36], [0.0, 6.57, 7.37], [1.55, 4.37, 7.45], [0.0, 4.38, 9.56], [-1.55, 2.19, 9.5], [-0.0, 6.57, 11.71], [1.55, 4.38, 11.72], [0.0, 4.38, 13.91], [-1.55, 2.19, 13.9], [-3.09, 2.2, 16.07], [1.54, 4.38, 16.12], [0.0, 4.38, 18.28], [-1.55, 2.19, 18.37], [0.75, 2.19, 30.92], [2.3, 4.38, 30.92], [-1.57, 2.19, 30.92], [-0.02, 4.38, 30.92], [0.75, 5.48, 28.82], [-0.8, 3.29, 28.82], [1.52, 3.29, 28.82], [-0.02, 1.1, 28.82], [0.75, 2.19, 26.72], [2.3, 4.38, 26.72], [-1.57, 2.19, 26.72], [-0.02, 4.38, 26.72], [0.75, 5.47, 24.66], [-0.8, 3.29, 24.66], [1.52, 3.29, 24.67], [-0.02, 1.1, 24.68], [0.75, 2.2, 22.63], [2.31, 4.39, 22.64], [-1.57, 2.19, 22.61], [-0.02, 4.38, 22.61], [0.74, 5.47, 20.51], [-0.78, 3.3, 20.51], [1.56, 3.33, 20.58], [-0.01, 1.13, 20.6], [-2.35, 4.38, 30.92], [-0.8, 6.57, 30.92], [-4.67, 4.38, 30.92], [-3.12, 6.57, 30.92], [-2.35, 7.67, 28.82], [-3.9, 5.48, 28.82], [-1.57, 5.48, 28.82], [-3.12, 3.29, 28.82], [-2.35, 4.38, 26.72], [-0.8, 6.57, 26.72], [-4.67, 4.38, 26.72], [-3.12, 6.57, 26.72], [-2.35, 7.66, 24.67], [-3.89, 5.48, 24.67], [-1.57, 5.48, 24.67], [-3.12, 3.29, 24.68], [-2.35, 4.37, 22.64], [-0.8, 6.57, 22.63], [-4.67, 4.38, 22.62], [-3.12, 6.57, 22.6], [-2.36, 7.65, 20.54], [-3.88, 5.49, 20.55], [-1.61, 5.44, 20.57], [-3.14, 3.25, 20.6]], "largest_force_eV_per_A": 0.05}, "run_times": ["structure search with the learned potential PET-MAD and D3 (84 atoms): 109 s on 16 vCPUs (AMD EPYC).", "r²SCAN+rVV10 relaxation of a slab in our DFT code, 3 runs (36 to 84 atoms): 54 to 3,223 s each on 16 vCPUs (AMD EPYC, Intel Xeon).", "r²SCAN+rVV10 single point of a slab in our DFT code, 3 runs (36 to 84 atoms): 22 to 1,053 s each on 16 vCPUs (AMD EPYC, Intel Xeon)."]}